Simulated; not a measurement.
{"formula": "NiTeI2", "space_group": "P2_1/m", "property": "effective masses", "method": {"name": "r²SCAN+U+rVV10 without spin–orbit coupling or phonons, as the bare bands' conductivity masses, averaged over each edge's carriers at 300 K", "program": "The DFT code and BoltzTraP2 26.3.1", "known_error": "We have no test on magnets, whose masses depend strongly on the functional and the U."}, "notes": ["The layers lie in the ab plane.", "A carrier's mass is the harmonic mean over directions.", "The distance to the next band is the least at one k-point, among the states within 0.1 eV of the edge.", "The moments are held in their order, which a real crystal may have lost at 300 K. Another order, even of nearly the same energy, can halve or double a heavy mass.", "These masses can depend strongly on the U, and with the same U two codes differed by a quarter in one of our tests. Real carriers in such a crystal may hop as small polarons, which are left out.", "The remaining notes are on the crystal's structure and ground state.", "In our tests on five chlorides and bromides, the gap in r²SCAN with a U was up to 1.5 eV too narrow.", "r²SCAN+U+rVV10 can choose the wrong magnetic order, or give one to a crystal that really has none."], "caution": "Some of these results are doubtful; see the notes after them.", "values": {"electron_mass_mₑ": 0.79, "electron_masses_by_direction_mₑ": {"at 2° from c": 0.39, "along b": 0.92, "at 2° from the normal to the bc plane": 7.2}, "electron_mass_within_layers_mₑ": 1.5, "electron_density_of_states_mass_mₑ": 1.0, "effective_density_of_conduction_states_at_300_K_per_cm3": 2.7e+19, "distance_to_the_next_conduction_band_of_its_spin_eV": 0.16, "hole_mass_mₑ": 0.57, "hole_masses_by_direction_mₑ": {"along b": 0.24, "at 9° from [10−1]": 1.5, "at 23° from the normal to the bc plane": 2.3}, "hole_mass_within_layers_mₑ": 0.43, "hole_density_of_states_mass_mₑ": 0.86, "effective_density_of_valence_states_at_300_K_per_cm3": 2e+19, "distance_to_the_next_valence_band_of_its_spin_eV": 0.13}, "structure": {"cell": {"a": 6.918, "b": 4.078, "c": 9.554, "beta": 102.26}, "sites": [["Ni", "2e", 0.2365, 0.25, 0.0022], ["Te", "2e", 0.6223, 0.25, 0.1318], ["I", "2e", 0.7324, 0.25, 0.4226], ["I", "2e", 0.8727, 0.25, 0.8286]], "relaxed_in": "r²SCAN+U+rVV10 (U = 2.4 eV on Ni)", "starting_structure": "a guess, made by putting other elements into another crystal's structure, and relaxing or resizing it with learned potentials"}, "ground_state": {"method": "r²SCAN+U+rVV10", "program": "dft", "energy_above_hull_meV_per_atom": 138, "magnetic_order": "antiferromagnetic"}, "notes_on_the_results": {"notes": ["The gap of these bands, 0.24 eV, is well under HSE06's, 0.71, but HSE06 can overstate the gaps of such compounds, so either may be the nearer.", "The real crystal may be a metal, without these band edges.", "The magnetic cell is twice as large as the crystal's primitive cell. That folds the bands, so the next band can be the same one, brought from another wavevector.", "The remaining notes are on the crystal's structure and ground state.", "The crystal's relaxation began in space group P-1 with 8 atoms in the primitive cell, and ended within 0.03 Å of the higher symmetry of space group P2_1/m.", "One compound that might be among its lowest competing phases, Ni₂₃Te₄₂ (from the Materials Project, space group P-1, with 65 atoms in its primitive cell), went uncalculated, so the energy above the hull may be too low.", "The ground state's band edges weren't searched for again with spin–orbit coupling, so its gap with that may be too wide."]}, "run_times": {"this_property": ["r²SCAN+U+rVV10 single point with band energies, 6 runs (16 atoms, 80 k-points, spin-polarised): from 53 s (bands at 47 k-points) to 3.9 min (bands at 320 k-points) on 16 vCPUs (Intel Xeon), summing to 13 min.", "BoltzTraP2, band interpolation and Boltzmann transport (16 atoms, 12 bands, 617 irreducible k-points): 24 s on 4 vCPUs (AMD EPYC).", "Together these used 3.5 vCPU-hours."]}}